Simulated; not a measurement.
{"formula": "Fr2VCl5F", "space_group": "I4mm", "property": "altermagnetism and spin splitting", "method": {"name": "r²SCAN+U+rVV10 (U = 1 eV on V)", "program": "dft", "known_error": "Its classing of a given order agreed with a second analysis for all 137 antiferromagnets in our tests, so it is as sure as the calculated order and structure."}, "notes": ["These values belong to the calculated collinear order, which may well not be the real one, and another order would have others.", "In the calculated order, spins are opposed in half of the V–V pairs at 7.20 Å and in all at 7.28 Å. The real crystal's pattern can be another.", "The values leave out spin–orbit coupling.", "The remaining notes are on the crystal's structure and ground state.", "Nearly all the compounds of Fr from which the hull is built are copies of like elements' compounds, so a missing competing phase is likelier than usual.", "In our tests on five chlorides and bromides, the gap in r²SCAN with a U was up to 1.5 eV too narrow. We have tested no fluoride, whose gap may be several eV too narrow.", "r²SCAN+U+rVV10 can choose the wrong magnetic order, or give one to a crystal that really has none.", "A U can give moments to a compound with one d electron that really has none, as it does the metal SrVO₃, and VO₂, whose ions really pair."], "caution": "The crystal's structure or ground state is in some doubt; see the notes after the results.", "values": {"is_altermagnet": false, "largest_spin_moment_within_a_sphere_μB": 0.76}, "structure": {"cell": {"a": 7.276, "c": 10.082}, "sites": [["Fr", "4b", 0, 0.5, 0], ["V", "2a", 0, 0, 0.2485], ["Cl", "2a", 0, 0, 0.4775], ["Cl", "8c", 0.2281, 0.2281, 0.2494], ["F", "2a", 0, 0, 0.0728]], "relaxed_in": "r²SCAN+U+rVV10 (U = 1 eV on V)", "starting_structure": "a guess, made by putting other elements into another crystal's structure, with its cell estimated from like compounds, by learned potentials and a fit to DFT's volumes"}, "ground_state": {"method": "r²SCAN+U+rVV10", "program": "dft", "energy_above_hull_meV_per_atom": 1, "magnetic_order": "antiferromagnetic", "kind_of_order_is_decided_in_this_method": false}, "notes_on_the_results": {"notes": ["It isn't an altermagnet, since a translation takes one spin's atoms to the other's, which makes the two spins' bands the same at every k-point. None of the orders that were searched is one.", "The remaining notes are on the crystal's structure and ground state.", "The magnetic order is undecided, since the lowest states are too close to rank with confidence. The spins lie 7.2 Å or more apart and hardly couple, so they would be paramagnetic at all but the lowest temperatures.", "The gap depends on the order: in r²SCAN+U+rVV10 and on the same k-points, another state, with a net moment of 1.0 μB per formula unit, has a gap that is 0.06 eV narrower."]}}